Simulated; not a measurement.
{"formula": "BaGa2Ge2O8", "space_group": "P2_1/c", "property": "point defect", "of": {"defect": "N on O's site", "site": ["O", "4e", 0.006, 0.0771, 0.3027]}, "method": {"name": "r²SCAN supercell at one k-point, searched from several starting structures in PBEsol, relaxed in VASP, given its energies by single points in our DFT code, corrected for its size, and set against HSE06's band edges", "program": "VASP 6.6.1 for the supercells' structures, with our DFT code for their energies, our DFT code for the band edges and the permittivity, our DFT code for the search for higher spins, and pydefect 0.10.1 for the correction", "known_error": "Twenty-four acceptors' levels were 0.26 eV from measured ones on average, and mostly too deep; formation energies were 0.5 eV off for Schottky and Frenkel pairs, nearly all in halides, and a like calculation of neutral oxygen vacancies was 0.8 eV off. All those tests but the oxygen vacancies' had VASP's energies for the supercells, and not our DFT code's. For those energies the cells weren't relaxed again in our DFT code, which would usually change the energies only slightly. A capture's relaxation and emission peak are more sensitive to that."}, "notes": ["The remaining notes are on the crystal's structure and ground state.", "The gap in r²SCAN is typically 20 to 30% too narrow, by our tests."], "caution": "Some of these results are doubtful; see the notes after them.", "values": {"host_band_gap_eV": 5.32, "stable_charges": null, "transition_levels": [{"charges": "+3/+1", "above_valence_band_eV": null, "below_conduction_band_eV": null}, {"charges": "+1/0", "above_valence_band_eV": null, "below_conduction_band_eV": null}, {"charges": "0/-1", "above_valence_band_eV": 3.2, "below_conduction_band_eV": 2.12}], "formation_energy_with_fermi_level_at_valence_band_top_eV": {"+3": null, "+2": 0.5, "+1": null, "0": 2.88, "-1": 6.08}, "formation_energy_with_fermi_level_in_mid_gap_eV": 2.88, "growth_for_these_energies": {"favours_the_defect": "most", "chemical_potentials_from_elements_at_0_K_eV": {"N": -1.03, "O": -2.86}, "in_equilibrium_with": ["elemental Ge", "N₂ gas at 1000 K and 1 bar", "solid Ba₃Ga₁₀GeO₂₀ (structure by analogy)", "solid BaGeO₃ from OQMD"]}, "unpaired_electrons": {"+3": null, "+1": 0, "0": 1, "-1": 0}, "capture_of_a_carrier": {"charge_before": -1, "captures": "hole", "zero_phonon_line_eV": 3.2, "relaxation_energy_eV": 1.1, "mean_phonon_energy_meV": 60, "huang_rhys_factor": 18.4, "classical_barrier_to_nonradiative_capture_eV": 0.99, "emission_peak_if_radiative_eV": 2.1, "emission_width_at_300_K_eV": 0.67}}, "structure": {"cell": {"a": 8.794, "b": 9.954, "c": 9.372, "beta": 90.32}, "sites": [["Ba", "4e", 0.2499, 0.0879, 0.1087], ["Ga", "4e", 0.0712, 0.6919, 0.0615], ["Ga", "4e", 0.4328, 0.0798, 0.7288], ["Ge", "4e", 0.0628, 0.0835, 0.7355], ["Ge", "4e", 0.4386, 0.6961, 0.065], ["O", "4e", 0.006, 0.0771, 0.3027], ["O", "4e", 0.0587, 0.6336, 0.6257], ["O", "4e", 0.0629, 0.1916, 0.5898], ["O", "4e", 0.2447, 0.0879, 0.8137], ["O", "4e", 0.2609, 0.6433, 0.0065], ["O", "4e", 0.4297, 0.1906, 0.5746], ["O", "4e", 0.4411, 0.6363, 0.624], ["O", "4e", 0.4928, 0.0896, 0.2992]], "relaxed_in": "r²SCAN", "starting_structure": "a measured one from the Crystallography Open Database"}, "ground_state": {"method": "r²SCAN", "program": "our DFT code", "energy_above_hull_meV_per_atom": 0, "magnetic_order": "none"}, "notes_on_the_results": {"notes": ["Charges from +3 to −1 were calculated, in a supercell of 104 atoms whose images lie 12.8 Å apart. There, at one mean-value k-point, away from Γ, VASP relaxed 20 defect structures with PBEsol, and then, with r²SCAN, the best at each charge that the defect held. A relaxation stops, often at its first step in the second functional, once it is predicted to gain under 4 meV more in the first or 8 meV in the second, and that gain is counted. One that runs out of steps may have up to 50 meV left. The size correction (after Kumagai and Oba) uses a static permittivity of 7.1 to 7.3 by axis. Of three sites it is on the one that is lowest at a charge of −1, by 0.00 and 0.15 eV in PBEsol. Its other charges were started only there, and on another site its levels may differ. Of the eight sites that O has, only three were calculated.", "Aligned by the mean electrostatic potential, HSE06's valence-band top lies 0.83 eV below r²SCAN's, and its conduction-band bottom 0.38 eV above r²SCAN's, whose gap is 4.11 eV with the supercell's settings. Unless it is said below, a deep level stays put while those edges move, so its depth changes by that edge's shift.", "The formation energies and levels are from single points in our DFT code with r²SCAN, at the same k-point, on the structures that VASP relaxed: the perfect cell's and the defect's at charges of +3, +2, +1, 0 and −1. The elements' energies are our DFT code's too, as the chemical potentials are. The structures, the spins, the orbitals that decide which states count and the relaxation that follows a capture are VASP's. So are r²SCAN's own gap and band edges above, and the energy by which the perfect crystal traps a carrier, which therefore compares only roughly with the energies here.", "At a charge of −1, it has 1 Ge at 1.76 Å and 1 Ga at 1.82 Å, where O had 1 Ge at 1.75 Å and 1 Ga at 1.84 Å. At a charge of 0, with one unpaired electron and 84% of the atoms' spin on one N, it has 1 Ge at 1.84 Å and 1 Ga at 1.90 Å, where O had 1 Ge at 1.75 Å and 1 Ga at 1.84 Å. At a charge of +3, with two unpaired electrons and 83% of the atoms' spin on one O and one N, it has 1 O at 1.23 Å and 1 Ga at 1.99 Å, where O had 1 Ge at 1.75 Å and 1 Ga at 1.84 Å (of which 1 Ge is now 2.13 Å away), and lies 0.5 Å off the site, and one O atom has moved 2.2 Å towards the defect's site.", "At a charge of +1 it or the atoms near it can rearrange, but the best such structure that was found misses being stable by 0.40 eV where it comes nearest: it has 1 O at 1.57 Å, 1 Ge at 1.92 Å and 1 Ga at 1.96 Å, where O had 1 Ge at 1.75 Å and 1 Ga at 1.84 Å, and lies 0.6 Å off the site, and one O atom has moved 1.0 Å towards the defect's site.", "Where a closed shell's last filled and first empty orbitals lay close in energy and were at least partly localised, our DFT code relaxed it in r²SCAN both without spin and as a triplet. For the charge of +3, where they lay 0.97 eV apart, the triplet was then relaxed in VASP too, and there it lies 0.16 eV lower than the closed shell, and so takes its place. No state with opposed spins and no net moment was sought.", "At a charge of −1 the defect can capture a hole from the valence-band top, which frees 3.20 eV. The atoms then move, by 3.8 amu^½ Å in mass-weighted distance, and give 1.10 eV to phonons, so the emission peaks at 2.10 eV. Of that relaxation, 0.35 eV is the correction for the cell's size, mostly for the ions' polarisation beyond it. The motion and its forces are only those within the cell. By the forces that set off that motion, the phonons' mean energy is 60 meV, and so the Huang–Rhys factor is 18. That makes the band 0.61 eV wide at half its height in the cold, and 0.67 eV at 300 K. The two states' parabolas cross 0.99 eV up, which is the classical barrier to capture without light. Any error in HSE06's gap passes into these energies. Stiff modes rule the phonons' mean energy, so the Huang–Rhys factor is a lower bound. The hole is taken from its band's edge, though by this method it first traps itself in this crystal, by 0.92 eV, which would lower the zero-phonon line by as much. In our tests in GaN, this method's emission peaks were 0.15 to 0.9 eV too low.", "The closed shell at a charge of +1 came out unstable beside a stable open one, from whose structure it wasn't started. So a lower form or spin of it may have been missed, and its energy and levels aren't settled.", "These numbers aren't settled, and are only for information. With the Fermi level at the valence-band top, the formation energy came out at 1.99 eV at a charge of +1.", "N₂ and O₂ are taken as no richer than at 1000 K and 1 bar, and all else is at 0 K. With the Fermi level near enough to the valence-band top its energy is below zero, so it would form until it had pushed the Fermi level back.", "The size correction reaches 1.6 eV, so the energy at a charge of +3 is less sure. No charge more positive than +3 was calculated, though it may reach one, so a level may be missing, and the formation energy too high. Each charge's spin was chosen at a k-point that splits degenerate levels, and in PBEsol unless another came close there or a triplet was run as above, so a higher one may be the true one. Only the nearest neighbours are listed, so longer bonds may be left out. HSE06 often makes so wide a gap too narrow, by a few tenths of an eV or, in the widest, by over 2 eV, so levels may lie further from one edge or both than is given, and one just inside the true gap may be missed. The edges' error also passes into the formation energies of charged states, and of those with a shallow or localised carrier.", "With two or more holes, this defect may have a lower structure than the search found, since the atoms around it can then bond or move in more ways than were tried. So the values that this is likeliest to change aren't given, and the others are for the structures that were found.", "The remaining notes are on the crystal's structure and ground state.", "An estimate puts this formula's other structure higher. It rests on a stored DFT result in our DFT code's r²SCAN+rVV10, shifted by a fit to the scale of our DFT code's r²SCAN. Only the shift depends on a structure that a learned potential relaxed."]}, "run_times": {"this_property": ["Our DFT code, r²SCAN single point (52 atoms, 16 k-points): 18 s on 16 vCPUs (AMD EPYC).", "Our DFT code, r²SCAN single point, 6 runs (104 atoms, 1 k-point): from 94 s to 4.1 min (both of those: spin-polarised, charged cell) on 4 vCPUs (Intel Xeon), summing to 17 min.", "Our DFT code, HSE06 single point with band energies (52 atoms, 8 k-points, bands at 1 k-point): 3.6 min on 32 vCPUs (AMD EPYC).", "Our DFT code, r²SCAN single point with band energies (52 atoms, 24 k-points, bands at 4 k-points): 23 s on 16 vCPUs (AMD EPYC).", "Our DFT code, r²SCAN DFPT Γ-point phonons, permittivity and Born charges with their ground state (52 atoms, 16 k-points, further k-points of its own for the field's response): 4.8 min on 16 vCPUs (AMD EPYC).", "pydefect, finite-size charge corrections, 24 runs: 2 to 4 s each on 4 vCPUs, summing to 61 s.", "Our DFT code, r²SCAN relaxation of a supercell's atoms, to compare its spins, 2 runs (104 atoms, 1 k-point): 5.3 min (6 steps) and 14 min (spin-polarised, 8 steps) on 4 vCPUs (Intel Xeon).", "Its runs, timed or not, include those on the perfect crystal, and any on an element, but not those behind its hull of competing phases."]}}